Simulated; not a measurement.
{"formula": "AgGa2Al9", "space_group": "P4/mmm", "property": "Bader charges", "method": {"name": "r²SCAN, with Bader's analysis of the density", "program": "our DFT code", "known_error": "In our tests on over 100 crystals, our DFT code's and VASP's mean charges of an element differed by 0.01 e in the median, and by about 0.3 e at most, in perchlorates, where our DFT code's match a calculation with all the electrons."}, "notes": ["Sites are numbered by element in the order of the structure's list, and are given only where an element's atoms differ by 0.05 e or more.", "A Bader charge is not an oxidation state: in a salt it's usually smaller, and in an alloy it also counts how the atoms share the space.", "Our own script averages the atoms' charges, and gives any maximum of the density on a bond between two like atoms of a non-metal or metalloid to those atoms.", "Electrons between the atoms, as in an electride, count as an atom's unless the density has a maximum there."], "values": {"mean_charges_e": {"Ag": -0.83, "Ga": -0.54, "Al": 0.21}, "charges_of_unlike_sites_e": {"Al1": 0.03, "Al2": 0.3, "Al3": 0.01, "Al4": 0.32}, "mean_basin_volumes_Å3": {"Ag": 21.0, "Ga": 19.1, "Al": 15.7}}, "structure": {"cell": {"a": 4.943, "c": 8.222}, "sites": [["Ag", "1a", 0, 0, 0], ["Ga", "2g", 0, 0, 0.3344], ["Al", "1c", 0.5, 0.5, 0], ["Al", "2e", 0, 0.5, 0.5], ["Al", "2h", 0.5, 0.5, 0.3338], ["Al", "4i", 0, 0.5, 0.1688]], "relaxed_in": "r²SCAN", "starting_structure": "a calculated one from the Alexandria database"}, "ground_state": {"method": "r²SCAN", "program": "our DFT code", "energy_above_hull_meV_per_atom": 134, "magnetic_order": "none"}, "run_times": {"this_property": ["Our DFT code, r²SCAN single point with Bader charges (12 atoms, 400 k-points): 20 s on 4 vCPUs (AMD EPYC)."]}}